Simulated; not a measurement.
{"reaction": "[In(H₂O)₆]³⁺ + C₅H₇O₂⁻ ⇌ [In(C₅H₇O₂)(H₂O)₄]²⁺ + 2 H₂O", "what": "Binding of C₅H₇O₂⁻, to give In(III) with 1 × acetylacetonate, at a net charge of +2", "ligand": {"name": "acetylacetonate", "as_a_neutral_molecule": "C₅H₈O₂", "SMILES_without_its_movable_protons,_and_with_its_donors_numbered": "CC(=[O:1])[CH-:3]C(C)=[O:2]"}, "about": "An equilibrium in water at 25 °C and infinite dilution, of the sort that decides what wet etches, cleans and polishes dissolve and keep in solution. A complex here has one central atom, and is given in its lowest form found, with whatever number of bound waters that has. Ions and ligands are crossed to fill series, so many of these species would really precipitate, polymerise or react further, or form too slowly to be seen, and none of that is considered.", "series": ["Binding of C₅H₇O₂⁻, to give M(III) with 1 × acetylacetonate, at a net charge of +2", "Binding of L, with a charge of −1, to give In(III) with 1 × L, at a net charge of +2", "Binding of C₅H₇O₂⁻, to give In(III) with n × acetylacetonate, at a net charge of +3 − n"], "method": {"solvent": "There are two models of the water, both inside a continuum. The fuller one gives each solute 12 explicit outer waters, beyond any that are bound to its centre. The other has no outer waters. The continuum has no hydrogen bonds, and hydrates small or highly charged ions too weakly, so without outer waters a reaction that neutralises charge is often too favourable by many powers of ten.", "structures": "The learned potential OrbMol-v2, with a cheap continuum and corrections from DFT, searched the number of bound waters, the donors, the protons' places, the shape and the conformation. The lowest forms were then relaxed in B3LYP-D4 by PySCF, in C-PCM water with SMD's radii, with def2-SVP on H to F, def2-TZVP on heavier atoms (less the main groups' f functions), and diffuse functions on N, chalcogens and halogens. They were ranked by their free energy in ωB97M-V, the main method, less 8 kJ/mol for each bound water, which is our estimate of its gain from outer waters. The lowest was given outer waters, as were any close second and any likely form with one or two more bound waters, which may last only among outer ones. The lowest of those was then taken, by that method and the potential's vibrations, or by DFT's own where those were in doubt. It's used in every method. The model with no outer waters uses the form from which that cluster was begun, which needn't be its own lowest. Except under its clusters, a species is described below as it is with no outer waters.", "outer_waters": "The learned potential searched about 250 arrangements of the outer waters on that form, and B3LYP-D4 relaxed the whole of the likeliest cluster in which the solute keeps its protons and ligands. Its vibrations are from one-sided differences of DFT's forces, less the potential's estimate of their anharmonic error. A solute X has the chemical potential of X(H₂O)₁₂, less that of (H₂O)₁₂ at a twelfth of the liquid's concentration. One minimum so stands for the liquid's many arrangements. Bound waters may come off as it relaxes, which leaves more than 12 outer ones, and those further ones are subtracted at water's own chemical potential. The solute's conformation isn't searched again among the waters, so it may keep an inner hydrogen bond that they would really open. A free ligand, or an ion with only water's ligands, usually has the mean of two or three independent searches. Any CCSD(T) value with outer waters is ωB97M-V's, plus what CCSD(T) changes in the reaction without them, in which each proton is for this counted as H₃O⁺ less H₂O. There is none if a species has another form among the waters.", "free_energies": "All methods share the terms for nuclear motion: a rigid rotor with B3LYP-D4's unscaled harmonic vibrations, from differences of its forces, with Grimme's free-rotor entropy for modes under about 100 cm⁻¹. Small imaginary wavenumbers, which waters' nearly free turns often give, count as real. The terms include the spin's multiplicity and the symmetry number, which for a complex and its clusters is that of its donors on the nearest ideal polyhedron, halved if it's chiral and its ligand isn't. A linear complex has the whole molecule's, if that is larger. Other forms, conformers and orbital degeneracy aren't counted. Solutes are at 1 mol/L, and water is the pure liquid.", "energies": "Final energies are single points by PySCF, in the def2-TZVPD basis with density fitting, in SMD's continuum of water at 25 °C, with SMD18's radii for Br and I and at least 2 Å for each metal. Elements past Kr have def2's scalar-relativistic core potentials, and there is no other relativity, no spin–orbit coupling and no counterpoise correction. The second continuum is C-PCM, with 1.2 times the van der Waals radii (1.32 Å for H, and at least 2.4 Å for metals) and no surface tensions. The values in a vacuum are on the same structures. There most ions with two or more negative charges don't bind their last electrons, which only the basis holds in. CCSD(T) is a composite estimate of its basis limit in a vacuum, with ωB97M-V's solvation energy added: Hartree–Fock in quadruple zeta, MP2's correlation extrapolated from triple and quadruple zeta (both by PySCF), and Psi4's DLPNO-CCSD(T) less its local MP2 in triple zeta, with its normal cut-offs, but for a tight one on pairs and looser ones on triples. The bases are jun-cc-pV(n+d)Z for H, B to F and Al to Cl, cc-pwCVnZ for the d block, and aug-cc-pwCVnZ less its highest diffuse shell for the heavier p block, with core potentials from Cu on. The d block's outer cores and the heavier p block's d shells are correlated, and other cores are frozen. On 14 small reactions of ours, the local approximation was 0.014 eV (0.6% of their mean size) from canonical CCSD(T) on average, and at most 0.04 eV (3%), and bound every complex a little too weakly.", "water": "With outer waters, a water molecule's chemical potential is the step from (H₂O)₁₂ to (H₂O)₁₃, by the means of about 16 searches of each. Without them, it's that of one molecule in the continuum, at 55.34 mol/L.", "properties": "Charges, spins and Wiberg's bond orders are of ωB97M-V's orbitals in SMD, in intrinsic atomic orbitals that are built on the free atoms' Hartree–Fock orbitals. The frontier levels are that calculation's too, where the lowest empty one is often a diffuse state, and the dipole is about the centre of mass.", "tests": "Of 464 species that were searched again with twice the starts, 13 came out over 14 kJ/mol lower with outer waters, which is 2.5 powers of ten in a constant, and 13 as much higher. The largest fall was 25 kJ/mol. Of 925 searches of outer waters on ions that had several, 1 ended over 25 kJ/mol above their middle one, or the lower of two. Such a stray is left out, but wouldn't be noticed in a complex with a ligand, which nearly always has only one. In 189 reactions with no outer waters, ωB97M-V/def2-QZVPPD was 2.9 kJ/mol from the main method on average (4.2% of their free energies' mean size). In 189 reactions with no outer waters, ωB97M-V by Psi4 was 0.9 kJ/mol from the main method on average (1.3% of their free energies' mean size).", "runs": "The runs below include those on rival forms, whose warnings needn't apply to the forms that are used."}, "doubts": ["Some of these results are doubtful; see the notes after them."], "results": [{"model": "with 12 outer waters", "equation": "[In(H₂O)₆]³⁺ + C₅H₇O₂⁻ ⇌ [In(C₅H₇O₂)(H₂O)₄]²⁺ + 2 H₂O", "known_error": "Against 553 binding constants that were measured, or follow from measured constants, ωB97M-V's values with 12 outer waters were 2.5 powers of ten off on average (50% of their mean size), with a mean error of +1.8. The other methods' average misses were: PBE0-D3(BJ) 3.3, r²SCAN-D4 2.9, CCSD(T) 2.5 (on 131). Between like-charged cases that differ only in the ion or the ligand, the 2741 changes were off by 67% of their measured mean size, and 92% of the 1754 of a power of ten or more had the right sign. Within one oxidation state, the 2708 changes were off by 67% of their measured mean size, and 92% of the 1736 of a power of ten or more had the right sign. The check of ωB97M-V, whose marks were 2 powers of ten, 50% and 85%, was missed. For the 172 with a ligand that we class, like this one, as binding by two donors, the mean error was +2.3, with a standard deviation of 1.8. For the 51 with this case's charges, the mean error was +0.3, with a standard deviation of 2.1. For the 17 with this ion, the mean error was +0.4, with a standard deviation of 2.4. For the 27 with this ligand, the mean error was +2.8, with a standard deviation of 1.5.", "scatter": "Independent searches of one solute's outer waters scatter by about 6 kJ/mol, which here is a standard deviation of about 1.4 in the value.", "log₁₀ K of binding": {"ωB97M-V": 11.4, "PBE0-D3(BJ)": 12.5, "r²SCAN-D4": 11.5, "CCSD(T)": 12.4}, "agreement": "The 4 methods agree in sign, and span 1.1, or 10% of ωB97M-V's value. They share the structures and the model of the water, whose errors aren't in that spread."}, {"model": "with no outer waters", "equation": "[In(H₂O)₆]³⁺ + C₅H₇O₂⁻ ⇌ [In(C₅H₇O₂)(H₂O)₄]²⁺ + 2 H₂O", "known_error": "Against 553 binding constants that were measured, or follow from measured constants, ωB97M-V's values with no outer waters were 9.3 powers of ten off on average (185% of their mean size), with a mean error of +9.3. The other methods' average misses were: PBE0-D3(BJ) 10.0, r²SCAN-D4 10.1, LC-ωPBE-D3(BJ) 10.4, CCSD(T) 9.1 (on 188). Between like-charged cases that differ only in the ion or the ligand, the 2741 changes were off by 121% of their measured mean size, and 93% of the 1754 of a power of ten or more had the right sign. Within one oxidation state, the 2708 changes were off by 120% of their measured mean size, and 93% of the 1736 of a power of ten or more had the right sign. The check of ωB97M-V, whose marks were 2 powers of ten, 50% and 85%, was missed. For the 172 with a ligand that we class, like this one, as binding by two donors, the mean error was +9.8, with a standard deviation of 4.6. For the 51 with this case's charges, the mean error was +10.5, with a standard deviation of 5.4. For the 17 with this ion, the mean error was +11.2, with a standard deviation of 5.1. For the 27 with this ligand, the mean error was +10.1, with a standard deviation of 3.0.", "log₁₀ K of binding": {"ωB97M-V": 20.3, "PBE0-D3(BJ)": 20.4, "r²SCAN-D4": 20.2, "LC-ωPBE-D3(BJ)": 20.9, "CCSD(T)": 21.4}, "agreement": "The 5 methods agree in sign, and span 1.2, or 6% of ωB97M-V's value. They share the structures and the model of the water, whose errors aren't in that spread.", "in_another_continuum": {"ωB97M-V in C-PCM": 29.8}}], "free_energy's_parts_kJ_per_mol": {"ωB97M-V energy in a vacuum": -1386.6, "ωB97M-V SMD solvation": 1280.7, "B3LYP-D4 nuclear motion, with spin and symmetry": -10.2, "total with no outer waters": -116.1, "ωB97M-V change to the model with outer waters": 51.1, "total with 12 outer waters": -65.0}, "species": [{"species": "[In(H₂O)₆]³⁺", "spin": "singlet", "coordination_number": 6, "shape": "octahedral", "bonds_to_the_centre": [{"donor": "H₂O", "B3LYP-D4_lengths_Å": [2.191, 2.192, 2.193, 2.193, 2.197, 2.199], "ωB97M-V_bond_orders": [0.33, 0.33, 0.33, 0.33, 0.33, 0.33]}], "ωB97M-V_charges_e": {"In": 1.79, "H₂O, on average": 0.2}, "most_positive_proton": {"on": "O", "ωB97M-V_charge_e": 0.451, "B3LYP-D4_bond_length_Å": 0.974}, "ωB97M-V_levels_eV": {"highest filled": -13.05, "lowest empty": -0.287}, "ωB97M-V_dipole_D": 6.04, "ωB97M-V_SMD_solvation_energy_kJ_per_mol": -1974.4, "CCSD_T1_diagnostic": 0.0109, "B3LYP-D4_zero_point_energy_kJ_per_mol": 389.9, "symmetry_number": 24, "searched": {"relaxations by the learned potential": 264, "constitutions ranked by DFT": 9, "forms that DFT began to relax": 6}, "other_forms": [{"form": "[In(H₂O)₇]³⁺", "spin": "singlet", "shape": "capped trigonal prismatic", "donors": {"H₂O": 7}, "free_energy_above_it_with_no_outer_waters_kJ_per_mol": {"ωB97M-V": 15.3, "PBE0-D3(BJ)": 21.7, "r²SCAN-D4": 11.4, "LC-ωPBE-D3(BJ)": 23.9}}, {"form": "[In(H₂O)₈]³⁺", "spin": "singlet", "shape": "square antiprismatic", "donors": {"H₂O": 8}, "free_energy_above_it_with_no_outer_waters_kJ_per_mol": {"ωB97M-V": 23.5, "PBE0-D3(BJ)": 35.5, "r²SCAN-D4": 18.6, "LC-ωPBE-D3(BJ)": 40.1}}], "forms_compared_with_outer_waters": {"about": "Each is from its own search, and as DFT left it. Their free energies are by ωB97M-V and the learned potential's vibrations, and are unsure by about 10 kJ/mol. ", "forms": [{"form": "[In(H₂O)₆]³⁺", "spin": "singlet", "shape": "octahedral", "donors": {"H₂O": 6}, "free_energy_kJ_per_mol": 0}, {"form": "[In(H₂O)₈]³⁺", "spin": "singlet", "shape": "dodecahedral", "donors": {"H₂O": 8}}]}, "its_clusters_with_outer_waters": [{"hydrogen_bonds_given_to_the_outer_waters": 12, "hydrogen_bonds_taken_from_them": 3, "ωB97M-V_charge_on_them_e": 0.91, "B3LYP-D4_bonds_to_the_centre_Å": {"H₂O": [2.196, 2.199, 2.2, 2.203, 2.204, 2.215]}, "ωB97M-V_chemical_potential_less_that_with_no_outer_waters_kJ_per_mol": -68.6}, {"hydrogen_bonds_given_to_the_outer_waters": 12, "hydrogen_bonds_taken_from_them": 2, "ωB97M-V_charge_on_them_e": 0.98, "B3LYP-D4_bonds_to_the_centre_Å": {"H₂O": [2.168, 2.185, 2.198, 2.198, 2.219, 2.233]}, "ωB97M-V_chemical_potential_less_that_with_no_outer_waters_kJ_per_mol": -74.7}]}, {"species": "C₅H₇O₂⁻", "spin": "singlet", "ωB97M-V_most_negative_donor's_charge_e": -0.73, "ωB97M-V_levels_eV": {"highest filled": -7.917, "lowest empty": 1.159}, "ωB97M-V_dipole_D": 3.38, "ωB97M-V_SMD_solvation_energy_kJ_per_mol": -252.1, "CCSD_T1_diagnostic": 0.0166, "B3LYP-D4_zero_point_energy_kJ_per_mol": 285.4, "symmetry_number": 1, "searched": {"relaxations by the learned potential": 176, "constitutions ranked by DFT": 1, "forms that DFT began to relax": 3}, "its_clusters_with_outer_waters": [{"hydrogen_bonds_given_to_the_outer_waters": 0, "hydrogen_bonds_taken_from_them": 6, "ωB97M-V_charge_on_them_e": -0.41, "ωB97M-V_chemical_potential_less_that_with_no_outer_waters_kJ_per_mol": -14.3}, {"hydrogen_bonds_given_to_the_outer_waters": 0, "hydrogen_bonds_taken_from_them": 5, "ωB97M-V_charge_on_them_e": -0.37, "ωB97M-V_chemical_potential_less_that_with_no_outer_waters_kJ_per_mol": -11.1}, {"hydrogen_bonds_given_to_the_outer_waters": 0, "hydrogen_bonds_taken_from_them": 5, "ωB97M-V_charge_on_them_e": -0.37, "ωB97M-V_chemical_potential_less_that_with_no_outer_waters_kJ_per_mol": -7.1}]}, {"species": "[In(C₅H₇O₂)(H₂O)₄]²⁺", "spin": "singlet", "coordination_number": 6, "shape": "octahedral", "opposite_each_other": ["H₂O and H₂O", "H₂O and carbonyl O of C₅H₇O₂", "H₂O and carbonyl O of C₅H₇O₂"], "bonds_to_the_centre": [{"donor": "carbonyl O of C₅H₇O₂", "B3LYP-D4_lengths_Å": [2.118, 2.12], "ωB97M-V_bond_orders": [0.41, 0.41]}, {"donor": "H₂O", "B3LYP-D4_lengths_Å": [2.211, 2.211, 2.23, 2.235], "ωB97M-V_bond_orders": [0.31, 0.31, 0.3, 0.3]}], "ωB97M-V_charges_e": {"In": 1.69, "C₅H₇O₂": -0.44, "H₂O, on average": 0.19}, "most_positive_proton": {"on": "O", "ωB97M-V_charge_e": 0.448, "B3LYP-D4_bond_length_Å": 0.974}, "ωB97M-V_levels_eV": {"highest filled": -9.278, "lowest empty": 0.005}, "ωB97M-V_dipole_D": 10.82, "ωB97M-V_SMD_solvation_energy_kJ_per_mol": -884.2, "CCSD_T1_diagnostic": 0.0142, "B3LYP-D4_zero_point_energy_kJ_per_mol": 552.3, "symmetry_number": 2, "searched": {"relaxations by the learned potential": 660, "constitutions ranked by DFT": 59, "forms that DFT began to relax": 9}, "other_forms": [{"form": "[In(C₅H₇O₂)(H₂O)₅]²⁺", "spin": "singlet", "shape": "capped trigonal prismatic", "donors": {"carbonyl O of C₅H₇O₂": 2, "H₂O": 5}, "free_energy_above_it_with_no_outer_waters_kJ_per_mol": {"ωB97M-V": 14.2, "PBE0-D3(BJ)": 20.5, "r²SCAN-D4": 11.8, "LC-ωPBE-D3(BJ)": 22.7}}], "B3LYP-D4_harmonic_wavenumbers_cm⁻¹": "102i 60i 45 54 58 77 87 97 105 108 113 125 136 137 146 159 171 204 247 262 308 347 354 381 422 454 465 475 483 494 572 592 635 646 662 670 672 687 823 946 967 1026 1032 1037 1040 1225 1290 1350 1355 1368 1420 1421 1432 1439 1556 1574 1577 1578 1580 1586 3036 3036 3111 3111 3163 3164 3224 3717 3719 3722 3725 3789 3791 3796 3799", "B3LYP-D4_atoms_Å": "In 0.000 0.000 0.000; C 0.859 3.115 -3.007; C 0.357 1.821 -2.435; O 0.565 1.675 -1.171; C -0.280 0.891 -3.275; C -0.824 -0.358 -2.925; C -1.467 -1.210 -3.981; O -0.831 -0.872 -1.743; H 0.672 3.197 -4.084; H 0.369 3.952 -2.483; H 1.941 3.201 -2.811; H -0.366 1.173 -4.323; H -0.944 -2.179 -4.027; H -1.448 -0.736 -4.970; H -2.509 -1.419 -3.691; O 1.002 0.907 1.750; O -1.955 0.882 0.628; O -0.607 -1.664 1.324; O 1.941 -1.055 -0.299; H -1.995 1.180 1.554; H 2.361 -1.405 0.507; H -0.089 -2.480 1.207; H 0.519 0.826 2.592; H 1.206 1.854 1.647; H -2.230 1.646 0.090; H 1.898 -1.799 -0.925; H -1.543 -1.924 1.249", "forms_compared_with_outer_waters": {"about": "Each is from its own search, and as DFT left it. Their free energies are by ωB97M-V and the learned potential's vibrations, and are unsure by about 10 kJ/mol. ", "forms": [{"form": "[In(C₅H₇O₂)(H₂O)₄]²⁺", "spin": "singlet", "shape": "octahedral", "donors": {"carbonyl O of C₅H₇O₂": 2, "H₂O": 4}, "free_energy_kJ_per_mol": 0}, {"form": "[In(C₅H₇O₂)(H₂O)₅]²⁺", "spin": "singlet", "shape": "pentagonal bipyramidal", "donors": {"carbonyl O of C₅H₇O₂": 2, "H₂O": 5}, "free_energy_kJ_per_mol": 24}]}, "its_clusters_with_outer_waters": [{"hydrogen_bonds_given_to_the_outer_waters": 8, "hydrogen_bonds_taken_from_them": 3, "ωB97M-V_charge_on_them_e": 0.59, "B3LYP-D4_bonds_to_the_centre_Å": {"carbonyl O of C₅H₇O₂": [2.16, 2.164], "H₂O": [2.196, 2.197, 2.21, 2.211]}, "ωB97M-V_chemical_potential_less_that_with_no_outer_waters_kJ_per_mol": -49.4}], "the_first_cluster's_B3LYP-D4_atoms_Å": "In 0.000 0.000 0.000; C 1.013 2.864 -3.280; C 0.365 1.692 -2.602; O 0.708 1.513 -1.374; C -0.542 0.890 -3.317; C -1.244 -0.237 -2.854; C -2.158 -0.973 -3.792; O -1.174 -0.722 -1.663; H 0.695 2.974 -4.323; H 0.768 3.782 -2.720; H 2.108 2.743 -3.237; H -0.720 1.173 -4.353; H -1.788 -2.004 -3.916; H -2.225 -0.489 -4.774; H -3.161 -1.043 -3.341; O 1.309 0.851 1.563; O -1.672 1.322 0.587; O -0.816 -1.509 1.370; O 1.600 -1.389 -0.580; H -2.043 1.028 1.455; H 2.291 -1.435 0.134; H -0.104 -1.984 1.889; H 0.868 0.908 2.471; H 1.593 1.768 1.310; H -1.386 2.282 0.712; H 1.267 -2.329 -0.712; H -1.412 -1.076 2.035; O 0.377 3.356 5.087; H 1.245 3.765 4.952; H -0.246 3.892 4.545; O 1.785 3.233 0.413; H 2.617 3.708 0.274; H 1.572 2.769 -0.430; O -0.898 3.825 0.887; H -1.082 4.146 1.798; H 0.080 3.787 0.807; O -1.467 4.699 3.489; H -1.449 5.667 3.567; H -2.370 4.448 3.745; O 1.163 -1.277 5.171; H 0.561 -1.670 5.820; H 1.128 -1.877 4.389; O -1.981 -3.307 -1.153; H -2.386 -3.328 -0.273; H -1.810 -2.352 -1.328; O 0.158 0.918 3.917; H 0.537 0.191 4.474; H 0.289 1.776 4.398; O 3.139 -1.262 1.602; H 2.778 -0.366 1.761; H 4.115 -1.230 1.752; O 5.842 -1.306 1.993; H 6.338 -0.739 1.381; H 6.116 -1.009 2.876; O -2.212 0.151 2.966; H -2.952 0.062 3.584; H -1.428 0.486 3.479; O 1.145 -2.654 2.770; H 1.969 -2.275 2.369; H 1.236 -3.617 2.722; O 0.692 -3.851 -0.944; H 0.863 -4.393 -0.159; H -0.294 -3.752 -0.982"}], "notes_on_the_results": {"doubts": ["[In(C₅H₇O₂)(H₂O)₄]²⁺: It has an imaginary wavenumber of 102i cm⁻¹, which was counted as real, so it may not be a minimum."]}, "run_times": ["a search by a learned potential (OrbMol-v2, with a cheap continuum), with single points by B3LYP-D4 in C-PCM water in PySCF, 3 runs (3 to 25 atoms): 18 to 179 s each on 8 vCPUs (AMD EPYC).", "relaxation of the likeliest forms by B3LYP-D4 in C-PCM water, in PySCF, 4 runs (19 to 30 atoms): 99 to 1,259 s each on 8 vCPUs (AMD EPYC, Intel Xeon).", "a search by a learned potential (OrbMol-v2, with a cheap continuum), with single points and forces by B3LYP-D4 in C-PCM water in PySCF (25 atoms): 411 s on 8 vCPUs (AMD EPYC).", "relaxation of the likeliest forms by B3LYP-D4 in C-PCM water, in PySCF, 2 runs (3 to 14 atoms): 17 to 129 s each on 4 vCPUs (AMD EPYC).", "vibrations by B3LYP-D4 in C-PCM water, in PySCF, 2 runs (3 to 14 atoms): 5 to 218 s each on 4 vCPUs (AMD EPYC).", "def2-TZVPD single points in PySCF, in four functionals in SMD water, and in ωB97M-V also in C-PCM and a vacuum, 10 runs (3 to 27 atoms): 11 to 1,209 s each on 4 vCPUs (AMD EPYC, Intel Xeon).", "vibrations by B3LYP-D4 in C-PCM water, in PySCF, 5 runs (19 to 30 atoms): 238 to 1,137 s each on 16 vCPUs (AMD EPYC, Intel Xeon).", "a search of outer waters by a learned potential (OrbMol-v2, with a cheap continuum), 9 runs (50 to 66 atoms): 778 to 1,868 s each on 32 vCPUs (AMD EPYC, Intel Xeon).", "relaxation with outer waters by B3LYP-D4 in C-PCM water, in PySCF, 8 runs (50 to 63 atoms): 524 to 1,228 s each on 16 vCPUs (AMD EPYC, Intel Xeon).", "def2-TZVPD single points in PySCF, in three functionals in SMD water, 5 runs (50 to 55 atoms): 1,072 to 1,727 s each on 16 vCPUs (AMD EPYC).", "def2-TZVPD single points in PySCF, in three functionals in SMD water, 4 runs (61 to 66 atoms): 846 to 1,142 s each on 32 vCPUs (AMD EPYC, Intel Xeon).", "vibrations with outer waters by B3LYP-D4 in C-PCM water, in PySCF, 13 runs (50 to 63 atoms): 952 to 2,562 s each on 32 vCPUs (AMD EPYC, Intel Xeon).", "a search by a learned potential (OrbMol-v2, with a cheap continuum), with single points by B3LYP-D4 in C-PCM water in PySCF (33 atoms): 580 s on 16 vCPUs (AMD EPYC).", "a search by a learned potential (OrbMol-v2, with a cheap continuum), with single points and forces by B3LYP-D4 in C-PCM water in PySCF, 2 runs (33 atoms): 580 to 811 s each on 16 vCPUs (AMD EPYC, Intel Xeon).", "def2-TZVPD single points in PySCF, in four functionals in SMD water, and in ωB97M-V also in C-PCM and a vacuum (30 atoms): 597 s on 8 vCPUs (AMD EPYC).", "relaxation with outer waters by B3LYP-D4 in C-PCM water, in PySCF (66 atoms): 829 s on 32 vCPUs (AMD EPYC)."]}